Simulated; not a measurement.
{"formula": "Mg2VN3", "space_group": "Cmc2_1", "property": "point defect", "of": {"defect": "Mg vacancy"}, "method": {"name": "HSE06 supercell at one k-point, with the atoms held where r²SCAN left them after a search in PBEsol, and corrected for its size", "program": "VASP 6.6.1, with our DFT code for the band gap and the permittivities, and pydefect 0.10.1 for the correction", "known_error": "This sort of defect wasn't checked systematically, but donors' levels deeper than 0.1 eV were 0.3 eV from measured ones on average, and anion vacancies' 0.5 eV; it binds localised holes less deeply than our study in r²SCAN, by up to 2 eV in the widest gaps."}, "notes": ["Charges from +4 to −2 were calculated, in a supercell of 72 atoms whose images lie 9.8 Å apart. There, at one mean-value k-point, away from Γ, VASP relaxed 50 defect structures with PBEsol, and then, with r²SCAN, the best at each charge that the defect held. A relaxation stops, often at its first step in the second functional, once it is predicted to gain under 4 meV more in the first or 8 meV in the second, and that gain is counted. One that runs out of steps may have up to 50 meV left. The size correction (after Kumagai and Oba) uses a static permittivity of 10.4 to 14.4 by axis.", "At a charge of 0 or above, the vacancy's holes can bond the anions around it in many ways. So further starting structures brought those anions together, or moved one towards the empty site. The most promising new structures, if any, were also relaxed in r²SCAN, and count where it finds them clearly lower. A still lower one isn't ruled out.", "Only the nearest neighbours are listed, so longer bonds may be left out.", "The remaining notes are on the crystal's structure and ground state.", "The gap in r²SCAN is typically 20 to 30% too narrow, by our tests."], "caution": "Some of these results are doubtful; see the notes after them.", "values": {"host_band_gap_eV": 3.06, "stable_charges": null, "transition_levels": [{"charges": "+3/-1", "above_valence_band_eV": null, "below_conduction_band_eV": null}, {"charges": "-1/-2", "above_valence_band_eV": 1.04, "below_conduction_band_eV": 2.02}]}, "structure": {"cell": {"a": 9.849, "b": 5.788, "c": 5.05}, "sites": [["Mg", "8b", 0.1648, 0.1661, 0], ["V", "4a", 0, 0.3361, 0.4943], ["N", "4a", 0, 0.3641, 0.1296], ["N", "8b", 0.1484, 0.1839, 0.5824]], "relaxed_in": "r²SCAN", "starting_structure": "a calculated one from the Materials Project"}, "ground_state": {"method": "r²SCAN", "program": "our DFT code", "energy_above_hull_meV_per_atom": 0, "magnetic_order": "none"}, "notes_on_the_results": {"notes": ["VASP then ran HSE06 on four of the defect's structures and on the perfect cell, with the atoms held. Those are the states that were stable in r²SCAN or might become so, and the hybrid hasn't tested any other charge. The valence-band top is the perfect cell's highest level, moved by r²SCAN's step from its k-point to the true top, and the gap of 3.1 eV is HSE06's by our DFT code.", "As the Fermi level rises through the gap, the defect's charge seems to go from +3 to −1, then −2. (+3/−1) isn't settled: at a charge of +2, a further electron may well be held like the one before it, but this method can't show by how much. The charge of −1 may not be stable at all, since the state at a charge of +1 may lie lower. (−1/−2) lies 1.04 eV above the valence-band top and 2.02 eV below the conduction-band bottom.", "Counting from the valence-band top, the study from r²SCAN's energies, in the same gap, has (+3/−1) unsettled at 0.82 eV; (−1/−2) at 1.09 eV. That study's energy at a charge of −1 isn't plain r²SCAN's, whose self-interaction tends to spread a carrier. The trapped hole's energy is taken from its orbital, as calculated in the same structure without that carrier.", "At a charge of −2, its 4 nearest N (at first 2.07 to 2.12 Å away) move by 0.1 to 0.3 Å outwards. At a charge of −1, with one unpaired electron and 66% of the atoms' spin on two N, its 4 nearest N (at first 2.07 to 2.12 Å away) move by 0.1 to 0.3 Å outwards. At a charge of +3, with one unpaired electron and 79% of the atoms' spin on one V, one N atom nearby moves 2.3 Å, into the empty site, and then has 2 N at 1.33 Å.", "At a charge of +3, HSE06 leaves a force of 1.6 eV/Å, net of any in the perfect cell, on an atom, so that state might gain up to some tenths of an eV by relaxing. With self-interaction taken out, the study in r²SCAN traps a hole 1.09 eV from the valence-band top, at a charge of −1. Methods can differ by half an eV or more on such a carrier, even on one structure.", "These further numbers aren't settled. By HSE06's own states, at +3, 0, −1 and −2, (+3/−1) lies 0.94 eV above the valence-band top.", "The study in r²SCAN has these doubts, which the hybrid hasn't tested. With the Fermi level at the valence-band top, V on Mg's site and a distant vacancy of V together cost 3.0 eV less, so there this vacancy may turn into such a pair.", "HSE06 often makes so wide a gap too narrow, by a few tenths of an eV or, in the widest, by over 2 eV, so levels may lie further from one edge or both than is given, and one just inside the true gap may be missed."]}, "run_times": {"this_property": ["Our DFT code, r²SCAN single point (12 atoms, 72 k-points): 5 s on 4 vCPUs (Intel Xeon 6975P-C).", "Our DFT code, HSE06 single point with band energies (12 atoms, 64 k-points, bands at 4 k-points): 47 s on 16 vCPUs (Intel Xeon).", "Our DFT code, r²SCAN single point with band energies (12 atoms, 126 k-points, bands at 4 k-points): 15 s on 4 vCPUs (Intel Xeon).", "Our DFT code, r²SCAN DFPT Γ-point phonons, permittivity and Born charges with their ground state (12 atoms, 96 k-points, further k-points of its own for the field's response): 87 s on 4 vCPUs (Intel Xeon Platinum 8175M).", "pydefect, finite-size charge corrections, 59 runs: 2 to 6 s each on 4 vCPUs, summing to 2.7 min.", "Its runs, timed or not, include those on the perfect crystal, and the semilocal search for the defect's structures."]}}